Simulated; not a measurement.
{"material": "amorphous SiO₂/largely crystalline HfO₂ with an oxide layer of 75% Na and 25% Ga", "family": "dipole layers between amorphous silica and largely crystalline hafnia", "design": {"dopant": "Ga", "codopant": "Na", "share": 75}, "added_cations_1e14_per_cm2": {"Ga": 1.81, "Na": 5.44}, "method": "Learned potentials made this structure. NEP89 quenched the two films, and PET-MAD relaxed them, and then, with every mass set to 25 u, melted the middle of the stack at 5000 K, held it at 3200 K for 4.5 ps, cooled it to 1400 K in 9 ps and then to 100 K, and relaxed it. r²SCAN at 500 eV (PAW, Γ point, dipole correction) then relaxed it for up to 12 steps, towards 0.12 eV/Å. Atoms tagged 0 stayed where the potentials put them, and those tagged 2 moved as one body. The undoped stacks' and crystalline oxides' values were calculated beforehand in the DFT code, with the same PAW files. A threshold shift is the vacuum step of a blank, which is the same stack with a layer of HfO₂, less this stack's.", "check_against_measurements": "This method missed its check: for six elements, differences between mean shifts were 0.32 V off, where 0.25 was allowed and predicting no change gives 0.44. That supports a large change's direction, and not its size. The other quantities are unchecked. No measured shift was compared for Ga. No measured shift was compared for Na.", "limits": "There is no silicon channel, gate metal or fixed charge, and the layer was put at the interface by hand. The potentials have no explicit long-range electrostatics. PET-MAD's energies favour large dipoles more than r²SCAN's do, so it probably exaggerates differences between layers. The slab's free faces can set its gap. The melt's height is fixed by an assumed volume for each oxide, which the added thickness mostly repeats.", "note": "This is one small glass. Its step scatters from glass to glass by 0.6 to 1.2 V, depending on the layer, so only the mean of many is a prediction. A state's shares are as the DFT code divides it among the atoms, and another division would give other shares.", "zero_of_the_shifts": "The blank only adds HfO₂ to HfO₂, which should shift nothing, yet its vacuum step lies 0.26 ± 0.05 V from that of the stack with no layer, for an unknown cause. So the zero of these shifts is unsure by about that much, and those from the blank were mostly more negative than the measured ones.", "threshold_shift_of_all_cells_V": {"mean": -1.174, "standard_error": 0.081, "cells": 125, "mean_from_the_stack_with_no_layer": -0.91}, "r2SCAN": {"vacuum_step_hafnia_less_silica_eV": -1.02, "slab_gap_eV": 3.174, "highest_filled_state_shares": {"Si": 0.0, "O": 0.91, "Hf": 0.01, "Na": 0.06, "Ga": 0.02}, "lowest_empty_state_shares": {"Si": 0.0, "O": 0.39, "Hf": 0.61, "Na": 0.0, "Ga": 0.0}, "threshold_shift_V": -0.524, "largest_force_left_eV_per_angstrom": 0.114, "dopants": {"Ga": {"effective_coordination_number": 3.47, "oxygen_bond_angstrom": 1.868, "share_of_its_oxygens_on_Si": 0.25, "share_of_its_oxygens_on_Hf": 0.62}, "Na": {"effective_coordination_number": 3.38, "oxygen_bond_angstrom": 2.345, "share_of_its_oxygens_on_Si": 0.53, "share_of_its_oxygens_on_Hf": 0.47}}, "Si_O_Si_bridges": 44, "oxygens_on_one_Si": 8, "O_O_bonds": 0}, "structure_from_the_learned_potentials": {"cell_angstrom": [10.5, 10.5, 28.0], "elements": "Si O Si Si Si O O O O Si O O Si O O O O O Si O O Si O O Si Si O Si O Si O O O O Si O O Si O Si O O O Si Si O Si Si Si O Si O O O Si O O O O O O O O Si O O O O O Si O O Hf O Hf O O O O O O Hf O O O Hf Hf O Hf O O Hf Hf Hf O O Hf O Hf O O Hf Hf Hf O Hf O O O Hf O O Hf Hf Hf O O O O O O Hf O O Hf O O O O O O O O O O Hf O O Hf Hf O O O O Na Na Ga O O O O Na Ga O O Na Na Na", "tags": "00001001110001000001110011011001110110111000011011000011100110111100100022121212221221212222211121112112212222112212212112211122222111111211111111111111111111", "positions_angstrom": [[8.664, 9.329, 6.251], [10.185, 8.838, 6.19], [7.684, 6.596, 6.104], [7.259, 2.282, 8.53], [6.541, 0.214, 15.327], [2.057, 10.131, 6.172], [5.978, 1.662, 7.736], [2.552, 5.552, 11.296], [3.894, 7.685, 11.919], [2.741, 2.345, 9.13], [9.453, 3.037, 5.257], [3.985, 9.291, 7.647], [4.941, 5.082, 6.277], [10.416, 0.065, 9.419], [10.035, 4.465, 7.506], [1.264, 8.725, 8.235], [8.048, 9.364, 7.771], [1.68, 3.224, 8.303], [7.469, 8.053, 8.57], [3.421, 10.161, 12.792], [3.554, 7.291, 9.417], [3.448, 9.237, 11.463], [6.226, 5.941, 5.761], [8.746, 0.332, 5.64], [5.186, 4.394, 9.249], [3.766, 6.456, 10.804], [8.416, 2.32, 7.414], [9.282, 0.75, 10.346], [4.07, 3.224, 9.436], [5.539, 1.998, 6.19], [4.389, 0.881, 5.92], [0.132, 5.779, 12.541], [10.272, 8.189, 10.518], [7.932, 1.438, 9.745], [3.386, 0.126, 6.961], [2.132, 1.791, 10.53], [0.496, 4.792, 9.996], [2.026, 5.938, 6.124], [8.473, 10.176, 17.753], [2.312, 0.203, 13.945], [6.665, 3.662, 9.207], [6.88, 1.986, 5.267], [7.811, 8.13, 5.502], [4.512, 8.522, 8.948], [0.859, 4.606, 8.42], [10.02, 1.949, 11.174], [1.061, 1.962, 11.731], [1.22, 8.806, 6.614], [1.034, 4.997, 11.551], [5.035, 5.449, 10.499], [9.922, 4.499, 5.877], [8.8, 5.603, 5.482], [1.813, 5.718, 7.725], [5.887, 7.891, 8.429], [8.838, 8.494, 11.285], [1.343, 3.466, 12.322], [8.395, 7.913, 12.653], [4.932, 5.23, 7.88], [3.539, 5.602, 5.658], [2.017, 9.349, 10.712], [2.387, 1.626, 14.881], [0.9, 5.006, 5.361], [4.574, 9.523, 10.278], [0.765, 9.172, 9.7], [7.762, 8.078, 10.124], [7.114, 9.175, 15.29], [4.967, 3.49, 5.966], [1.839, 7.519, 5.871], [1.16, 0.796, 12.858], [8.409, 1.913, 5.843], [7.998, 6.759, 7.718], [3.024, 1.074, 8.205], [6.413, 5.224, 21.217], [7.525, 3.474, 20.927], [4.817, 3.52, 18.572], [10.246, 10.472, 20.729], [1.017, 1.745, 19.031], [7.856, 1.725, 22.741], [8.482, 5.466, 15.676], [5.047, 1.722, 22.693], [10.245, 3.467, 20.725], [3.749, 10.471, 22.316], [6.298, 3.497, 17.179], [2.277, 10.471, 20.924], [7.527, 10.476, 20.927], [2.177, 8.776, 17.086], [1.162, 1.721, 21.206], [8.993, 5.147, 18.78], [1.163, 8.722, 21.209], [2.605, 8.722, 22.739], [2.604, 1.724, 22.732], [9.001, 3.472, 22.314], [1.163, 5.22, 21.207], [10.159, 3.464, 18.548], [6.143, 1.675, 19.102], [0.808, 0.118, 17.014], [6.414, 8.726, 21.215], [6.115, 6.867, 17.078], [10.271, 6.822, 18.587], [5.589, 0.638, 14.177], [4.997, 10.474, 20.733], [4.693, 6.952, 18.541], [2.275, 5.205, 17.034], [9.0, 10.474, 22.316], [7.858, 5.223, 22.743], [2.31, 1.744, 17.257], [10.299, 1.722, 22.685], [5.048, 5.223, 22.692], [2.275, 6.972, 20.925], [6.411, 1.725, 21.216], [8.593, 7.38, 17.726], [3.638, 5.228, 18.649], [3.75, 6.971, 22.317], [3.747, 3.472, 22.316], [10.187, 0.105, 18.65], [10.244, 6.97, 20.725], [5.047, 8.721, 22.689], [1.925, 9.421, 14.863], [2.604, 5.221, 22.738], [10.117, 2.766, 14.46], [8.998, 1.802, 18.976], [9.003, 6.972, 22.317], [7.857, 8.728, 22.742], [3.359, 10.472, 16.999], [4.674, 10.474, 18.603], [6.126, 5.246, 19.114], [4.996, 6.972, 20.732], [10.299, 5.22, 22.682], [4.996, 3.472, 20.734], [2.276, 3.473, 20.92], [10.299, 8.717, 22.685], [5.993, 0.164, 16.968], [0.713, 8.73, 18.94], [0.89, 6.961, 16.924], [3.515, 8.72, 18.746], [7.196, 8.645, 17.238], [1.014, 5.176, 18.96], [7.525, 6.975, 20.932], [7.529, 1.738, 17.588], [7.535, 5.288, 17.376], [0.992, 3.398, 16.995], [6.094, 8.786, 18.984], [7.319, 3.731, 13.864], [3.535, 3.412, 16.918], [9.923, 0.506, 15.056], [7.849, 2.314, 12.384], [1.305, 3.33, 14.568], [8.743, 10.162, 11.407], [7.775, 1.262, 15.59], [3.363, 7.062, 16.857], [2.081, 4.885, 15.03], [5.41, 2.978, 14.8], [8.635, 3.676, 15.068], [3.649, 1.74, 18.813], [8.762, 3.298, 17.007], [6.339, 8.835, 13.16], [8.413, 5.864, 13.357], [1.131, 6.909, 14.22]]}, "structure_after_r2SCAN": {"cell_angstrom": [10.5, 10.5, 28.0], "elements": "Si O Si Si Si O O O O Si O O Si O O O O O Si O O Si O O Si Si O Si O Si O O O O Si O O Si O Si O O O Si Si O Si Si Si O Si O O O Si O O O O O O O O Si O O O O O Si O O Hf O Hf O O O O O O Hf O O O Hf Hf O Hf O O Hf Hf Hf O O Hf O Hf O O Hf Hf Hf O Hf O O O Hf O O Hf Hf Hf O O O O O O Hf O O Hf O O O O O O O O O O Hf O O Hf Hf O O O O Na Na Ga O O O O Na Ga O O Na Na Na", "tags": "00001001110001000001110011011001110110111000011011000011100110111100100022121212221221212222211121112112212222112212212112211122222111111211111111111111111111", "positions_angstrom": [[8.664, 9.329, 6.251], [10.185, 8.838, 6.19], [7.684, 6.596, 6.104], [7.259, 2.282, 8.53], [6.875, 0.439, 14.861], [2.057, 10.131, 6.172], [5.978, 1.662, 7.736], [2.495, 5.725, 11.301], [4.023, 7.769, 11.877], [2.741, 2.343, 9.122], [9.453, 3.037, 5.257], [3.985, 9.291, 7.647], [4.941, 5.082, 6.277], [10.428, 0.08, 9.423], [10.035, 4.465, 7.506], [1.264, 8.725, 8.235], [8.048, 9.364, 7.771], [1.68, 3.224, 8.303], [7.469, 8.053, 8.57], [3.618, 10.361, 12.582], [3.553, 7.307, 9.412], [3.537, 9.302, 11.383], [6.226, 5.941, 5.761], [8.746, 0.332, 5.64], [5.173, 4.4, 9.253], [3.775, 6.51, 10.817], [8.416, 2.32, 7.414], [9.303, 0.78, 10.361], [4.067, 3.226, 9.441], [5.539, 1.998, 6.19], [4.389, 0.881, 5.92], [-0.006, 5.64, 12.461], [10.318, 8.206, 10.505], [7.924, 1.42, 9.741], [3.386, 0.126, 6.961], [2.14, 1.742, 10.486], [0.5, 4.83, 9.965], [2.026, 5.938, 6.124], [8.89, 10.39, 17.233], [2.534, 0.367, 13.734], [6.654, 3.66, 9.208], [6.88, 1.986, 5.267], [7.811, 8.13, 5.502], [4.512, 8.522, 8.948], [0.859, 4.606, 8.42], [10.048, 1.992, 11.138], [1.084, 2.014, 11.681], [1.22, 8.806, 6.614], [1.041, 5.018, 11.512], [5.01, 5.451, 10.513], [9.922, 4.499, 5.877], [8.8, 5.603, 5.482], [1.813, 5.718, 7.725], [5.887, 7.891, 8.429], [8.89, 8.502, 11.268], [1.509, 3.515, 12.16], [8.497, 7.844, 12.616], [4.932, 5.23, 7.88], [3.539, 5.602, 5.658], [2.08, 9.356, 10.68], [2.712, 1.814, 14.554], [0.9, 5.006, 5.361], [4.645, 9.575, 10.2], [0.799, 9.202, 9.699], [7.792, 8.081, 10.118], [7.488, 9.421, 14.819], [4.967, 3.49, 5.966], [1.839, 7.519, 5.871], [1.239, 0.814, 12.772], [8.409, 1.913, 5.843], [7.998, 6.759, 7.718], [3.024, 1.074, 8.205], [6.877, 5.443, 20.716], [7.989, 3.693, 20.425], [5.226, 3.729, 18.088], [10.71, 10.691, 20.228], [1.44, 1.974, 18.562], [8.32, 1.944, 22.239], [8.689, 5.517, 15.029], [5.511, 1.94, 22.191], [10.709, 3.686, 20.223], [4.213, 10.69, 21.814], [6.658, 3.693, 16.66], [2.741, 10.69, 20.422], [7.99, 10.695, 20.426], [2.574, 8.943, 16.619], [1.625, 1.94, 20.704], [9.412, 5.38, 18.245], [1.627, 8.94, 20.707], [3.069, 8.941, 22.237], [3.068, 1.943, 22.23], [9.465, 3.69, 21.812], [1.627, 5.439, 20.706], [10.547, 3.67, 18.053], [6.583, 1.898, 18.617], [1.174, 0.41, 16.54], [6.878, 8.944, 20.714], [6.533, 7.084, 16.564], [10.67, 7.029, 18.101], [5.874, 0.824, 13.735], [5.461, 10.693, 20.231], [5.142, 7.16, 18.059], [2.694, 5.464, 16.556], [9.464, 10.693, 21.814], [8.322, 5.441, 22.241], [2.714, 1.933, 16.826], [10.763, 1.941, 22.184], [5.511, 5.442, 22.19], [2.739, 7.19, 20.423], [6.875, 1.944, 20.715], [9.07, 7.566, 17.058], [4.08, 5.448, 18.183], [4.214, 7.189, 21.815], [4.211, 3.69, 21.814], [10.596, 0.323, 18.158], [10.708, 7.189, 20.224], [5.511, 8.94, 22.187], [2.253, 9.555, 14.629], [3.068, 5.44, 22.236], [10.354, 2.84, 14.126], [9.416, 2.001, 18.497], [9.467, 7.191, 21.815], [8.321, 8.947, 22.241], [3.742, 10.665, 16.583], [5.091, 10.67, 18.137], [6.585, 5.457, 18.601], [5.46, 7.191, 20.231], [10.763, 5.438, 22.18], [5.46, 3.691, 20.232], [2.74, 3.692, 20.419], [10.763, 8.936, 22.183], [6.368, 0.388, 16.491], [1.14, 8.942, 18.424], [1.279, 7.143, 16.44], [3.977, 8.902, 18.289], [7.634, 8.84, 16.736], [1.436, 5.39, 18.443], [7.989, 7.194, 20.431], [7.938, 1.938, 17.116], [7.928, 5.45, 16.833], [1.35, 3.565, 16.478], [6.568, 8.995, 18.492], [7.39, 3.69, 13.335], [3.914, 3.633, 16.454], [10.145, 0.595, 14.605], [7.021, 1.925, 12.103], [1.47, 3.533, 14.403], [8.774, 10.166, 11.407], [8.098, 1.504, 15.09], [3.782, 7.26, 16.389], [2.343, 5.09, 14.613], [5.452, 3.239, 14.509], [8.772, 3.682, 14.453], [4.09, 1.951, 18.352], [9.115, 3.52, 16.56], [6.355, 8.612, 13.06], [8.235, 5.654, 12.598], [0.068, 6.771, 14.335]]}, "run_times": ["melt and quench of 2 cells with the learned potential PET-MAD, 64 runs (158 atoms): 2,685 to 6,241 s each on 4 vCPUs (AMD EPYC, Intel Xeon).", "r²SCAN relaxation, 125 runs (158 atoms): 138 to 780 s each on 16 vCPUs (AMD EPYC, Intel Xeon).", "HSE06 single point, 4 runs (158 atoms): 514 to 1,085 s each on 16 vCPUs (AMD EPYC, Intel Xeon)."]}